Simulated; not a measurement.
{"molecule": "SeH(OtBu)", "what": "The cross section and rate for the ionisation of (tert-butoxo)hydridoselenium by electrons, with its polarisability, in the gas", "formula": "C4H10OSe", "ligands": {"OtBu": "tert-butoxo"}, "about": "Each species is calculated as one molecule in vacuum, in its lowest form found. Molecules are chosen to fill series, and some have never been made.", "series": ["The ions of MH(OtBu), in the gas", "The ions of Se(OtBu)X, in the gas", "The ions of SeHX, in the gas"], "method": {"structure": "The lowest form found of the neutral, a singlet, from starts that the learned potential OrbMol-v2 proposed. It was relaxed in ωB97X-D3(BJ), in PySCF.", "cross_section": "The binary-encounter-Bethe (BEB) model of Kim and Rudd (Phys. Rev. A 50, 3954), a formula with no fitted constant, on the binding and kinetic energies of Hartree–Fock orbitals from PySCF 2.15.1. Those are in def2-TZVP. The level with the largest share (95%) of the orbital that ωB97X-D3(BJ)'s ion lacks is moved to ωB97M-V's vertical ionisation energy, as is any that lies above that, and the others keep Hartree–Fock's energies, which are often too deep. The rates depend strongly on those levels, so they're rougher than the peak. It's the total over all the ions that a collision gives, but leaves out excitation followed by autoionisation. Orbitals of like energies are listed together. Atoms beyond Ne have that basis uncontracted, and SBKJC core potentials, after Huo and Kim (Chem. Phys. Lett. 319, 576). Ionisation from those cores is left out.", "on_G₀W₀'s_levels": "The same sum, on ωB97X-D3(BJ)'s orbitals in that basis, with their binding energies from PySCF's G₀W₀ (density-fitted, by analytic continuation), and with no level moved. Each estimates a band of the photoelectron spectrum, without spin–orbit coupling, though beyond about 20 eV a real band often breaks up into satellites. Levels that DFT puts deeper than 40 eV only keep DFT's energies, and are marked so. A level's make-up is Löwdin's, in the free atoms' orbitals.", "dipole_and_polarisability": "ωB97M-V without its VV10 term, in PySCF, with all electrons in x2c-TZVPPall and diffuse functions. The polarisability is the electronic part alone, from the dipole in small static fields."}, "checks_against_measurements": ["On 13 measured peak cross sections of main-group molecules (etchants, CO2 and halides of Si, Ga, Ge and Sn), BEB on Hartree–Fock's levels is off by a mean of 1.54 Å² (20.6%), and it misses the limits that were set beforehand (20% in values, 50% in their differences, and 85% of those with the right sign). Its mean signed error is -9.8%, and its largest is 3.71 Å². Its differences between related molecules are 38% off, and 10 of the 11 that are clearly not zero have the right sign. On those 13, BEB on G₀W₀'s levels is off by 22.7%, and misses the limits too. On 7 more (alcohols, oxides of nitrogen and C2H2), which are too few to judge, the two are off by 12.5% and 20.6%, or 16.1% and 19.5% with a rough value for SiMe4.", "The rates, and the cross sections away from the peak, aren't checked.", "On 240 measured photoelectron bands up to 20 eV, of 50 small closed-shell molecules with no metal (matched in order), G₀W₀ is off by a mean of 0.24 eV (1.6%) and at most 1.0 eV, which passes the limit of 3% that was set beforehand. On 58 measured first bands of closed shells, many with heavy atoms, G₀W₀ is off by a mean of 0.15 eV (1.3%) and at most 0.5 eV, which passes the limit of 3% that was set beforehand. Radicals' aren't checked.", "On 16 measured polarisabilities (of hydrides, halides, three metallocenes and OsO4), ωB97M-V is off by a mean of 0.31 Å³ (3.6%), which passes the limit of 6% that was set beforehand, as do its trends. It had no case like this one, so this counts as unchecked."], "vertical_ionisation_energy_eV": {"ωB97M-V": 8.82, "PBE0-D3(BJ)": 8.72, "r²SCAN-D4": 8.64, "B2GP-PLYP-D3(BJ)": 8.77, "CCSD(T)": 8.87}, "Hartree–Fock_orbitals_[binding_eV,kinetic_eV,electrons]": [[9.2, 21.3, 2, "moved to the ionisation energy"], [11.6, 44.2, 2], [12.4, 41.3, 2], [13.2, 29.0, 2], [14.0, 30.7, 2], [14.0, 35.6, 4], [14.5, 31.8, 2], [15.3, 30.3, 2], [15.6, 28.3, 2], [17.0, 31.9, 4], [17.5, 32.1, 2], [20.3, 40.3, 2], [24.7, 24.8, 2], [25.7, 33.5, 4], [29.2, 38.2, 2], [36.8, 65.2, 2], [305.8, 435.9, 8], [559.7, 794.5, 2]], "BEB_cross_section_Å²": {"10 eV": 0.269, "12 eV": 0.753, "15 eV": 2.04, "20 eV": 5.46, "30 eV": 10.6, "50 eV": 15.0, "70 eV": 16.0, "100 eV": 15.6, "200 eV": 12.4, "500 eV": 7.25, "1000 eV": 4.39}, "its_peak": {"eV": 75, "Å²": 16.0}, "BEB_rate_coefficient_for_Maxwellian_electrons_m³_per_s": {"kT = 2 eV": {"value": 4.3e-16, "with_the_methods'_highest_and_lowest_ionisation_energies": [4.2e-16, 4.7e-16]}, "kT = 3 eV": {"value": 3.2e-15, "with_the_methods'_highest_and_lowest_ionisation_energies": [3.1e-15, 3.4e-15]}, "kT = 5 eV": {"value": 2e-14, "with_the_methods'_highest_and_lowest_ionisation_energies": [2e-14, 2.1e-14]}, "kT = 10 eV": {"value": 1.1e-13, "with_the_methods'_highest_and_lowest_ionisation_energies": [1.1e-13, 1.1e-13]}}, "on_G₀W₀'s_levels": {"G₀W₀_levels_[binding_eV,kinetic_eV,electrons,make-up]": [[8.9, 23.7, 2, "86% Se 4p"], [10.3, 52.8, 2, "58% O 2p"], [11.5, 41.8, 2, "47% C 2p, 22% O 2p"], [12.5, 32.1, 2, "56% C 2p, 26% H 1s"], [12.9, 38.4, 2, "42% C 2p, 28% H 1s"], [13.2, 31.1, 4, "45% C 2p, 34% H 1s"], [13.7, 31.7, 2, "46% C 2p, 34% H 1s"], [14.4, 28.5, 4, "46% C 2p, 29% H 1s"], [15.7, 30.5, 4, "57% C 2p, 21% H 1s"], [16.2, 32.4, 2, "48% C 2p, 20% H 1s"], [18.3, 41.4, 2, "24% C 2p, 23% H 1s"], [22.1, 31.6, 2, "32% C 2s, 27% H 1s"], [22.6, 29.0, 2, "31% Se 4s, 21% H 1s"], [22.6, 35.6, 2, "47% C 2s, 32% H 1s"], [25.3, 37.7, 2, "52% C 2s"], [31.0, 63.9, 2, "61% O 2s"], [279.8, 435.5, 8, "99% C 1s", "DFT's"], [523.3, 793.9, 2, "100% O 1s", "DFT's"]], "BEB_cross_section_Å²": {"10 eV": 0.233, "12 eV": 0.85, "15 eV": 2.62, "20 eV": 6.65, "30 eV": 12.4, "50 eV": 17.0, "70 eV": 17.9, "100 eV": 17.4, "200 eV": 13.7, "500 eV": 7.95, "1000 eV": 4.8}, "its_peak": {"eV": 72, "Å²": 18.0}, "BEB_rate_coefficient_for_Maxwellian_electrons_m³_per_s": {"kT = 2 eV": 4.9e-16, "kT = 3 eV": 3.8e-15, "kT = 5 eV": 2.4e-14, "kT = 10 eV": 1.3e-13}, "agreement": "Its first level, at 8.89 eV, is 1% above ωB97M-V's vertical ionisation energy. Its peak is 12% above that on Hartree–Fock's levels, and its rate at kT = 3 eV is 19% above theirs."}, "in_ωB97M-V": {"dipole_moment_D": 1.56, "mean_polarisability_Å³": 12.5}, "atoms_in_ωB97X-D3(BJ)_Å": "Se 0.000 0.000 0.000; H -0.001 0.760 1.264; C -3.916 0.531 -0.888; C -2.780 -0.223 -0.197; C -2.955 -0.197 1.320; C -2.683 -1.654 -0.723; O -1.602 0.538 -0.584; H -4.882 0.045 -0.682; H -3.959 1.570 -0.527; H -3.755 0.548 -1.976; H -2.968 0.842 1.686; H -3.905 -0.676 1.602; H -2.140 -0.740 1.822; H -1.847 -2.193 -0.249; H -2.528 -1.651 -1.813; H -3.610 -2.206 -0.504", "run_times": ["ωB97X-D3(BJ) relaxations of a neutral species, with its vibrations, and its single points in four functionals and with spin–orbit coupling, and its ions at that structure, its Hartree–Fock orbitals and its dipole in small fields, in PySCF (16 atoms): 483 s on 8 vCPUs (AMD EPYC).", "ωB97X-D3(BJ) single points of a neutral and its cation, with the neutral's Hartree–Fock orbitals and G0W0 levels, in PySCF (16 atoms): 122 s on 4 vCPUs (AMD EPYC)."]}